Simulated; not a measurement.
{"series": "CH₃OH splitting across the bonds of amorphous GeS₂", "what_changes": "the bond", "about": "These values are gathered from the members' own records, and the series may have further members that aren't given here. A pair of members is compared in the methods that have both. The methods disagree on it if two put it in opposite orders, each by more than any stated margin, and it's otherwise too close to tell if one is within that margin. Signs are counted likewise. A percentage is null where the mean size is within the margin. Agreement between methods doesn't show that they're right.", "quantities": [{"quantity": "the lowest energy of reaction, in eV", "methods_and_checks": ["Plane-wave PAW DFT in VASP 6.6.1, at Γ, in periodic amorphous cells with no surface, which a learned potential quenched or annealed and DFT relaxed. The learned potential PET-MAD searched the bonds, and r²SCAN+rVV10 repeated a few. The other methods are single points at its structures. A molecule H–Y splits across a bond M–X, to give M–Y and X–H. It reacts, with no second one to help it, and energies have no zero-point term. A top is a path's highest saddle, and its barrier counts from the lowest minimum found before it, inside the film. A lowest value is among the few bonds that DFT repeated, and a typical one is a mean over about three near the potential's median. Energies over the free gas include the strain of making room in a cell of fixed volume, which a surface would spare, and which can outweigh the bonds' own energies in a dense film or for a large molecule. At a metal, Y usually ends among several cations, of which M is only one and needn't be the nearest, so a film's different bonds can give much the same products. In a silicate X may have no second Si, so that the reaction there cuts no bridge between two Si. These reactions missed our thin check against measurements: the lowest energies of reaction were about 1.1 eV (530%) too low, the measured ones lay between our lowest and typical ones, and one of three orders was wrong. In small molecules all four functionals put such tops about 0.2 eV (15%) under CCSD(T)'s, so their agreement doesn't bound the error. A typical value is also unsure by about 0.2 eV (11 to 27%), from the choice of bonds. In films with a metal, a harder search moved values by up to 0.4 eV (about half their size), and a large molecule's typical ones by far more."], "members": [{"member": "Ge–S", "note": "M and X stay bonded.", "r²SCAN+rVV10": -0.83, "r²SCAN": -0.48, "rev-vdW-DF2": -0.68, "PBE0-D3(BJ)": -0.77}, {"member": "S–S", "r²SCAN+rVV10": -0.1, "r²SCAN": 0.21, "rev-vdW-DF2": -0.03, "PBE0-D3(BJ)": -0.08}], "agreement": {"margin": 0.1, "all methods": {"on_each_member's_sign": {"agree": 1, "disagree": 0, "too_close_to_tell": 1}, "on_each_pair's_order": {"agree": 1, "disagree": 0}}, "r²SCAN against r²SCAN+rVV10": {"on_each_member's_sign": {"agree": 1, "disagree": 0, "too_close_to_tell": 1}, "on_each_pair's_order": {"agree": 1, "disagree": 0}, "mean_difference": 0.33, "mean_absolute_difference_as_percent_of_the_mean_size": 71.0, "mean_absolute_difference_in_changes_between_members_as_percent_of_their_mean_size": 5.5}, "rev-vdW-DF2 against r²SCAN+rVV10": {"on_each_member's_sign": {"agree": 1, "disagree": 0, "too_close_to_tell": 1}, "on_each_pair's_order": {"agree": 1, "disagree": 0}, "mean_difference": 0.11, "mean_absolute_difference_as_percent_of_the_mean_size": 23.7, "mean_absolute_difference_in_changes_between_members_as_percent_of_their_mean_size": 11.0}, "PBE0-D3(BJ) against r²SCAN+rVV10": {"on_each_member's_sign": {"agree": 1, "disagree": 0, "too_close_to_tell": 1}, "on_each_pair's_order": {"agree": 1, "disagree": 0}, "mean_difference": 0.04, "mean_absolute_difference_as_percent_of_the_mean_size": 8.6, "mean_absolute_difference_in_changes_between_members_as_percent_of_their_mean_size": 5.5}}}, {"quantity": "a typical top over the free gas, in eV", "methods_and_checks": ["Plane-wave PAW DFT in VASP 6.6.1, at Γ, in periodic amorphous cells with no surface, which a learned potential quenched or annealed and DFT relaxed. The learned potential PET-MAD searched the bonds, and r²SCAN+rVV10 repeated a few. The other methods are single points at its structures. A molecule H–Y splits across a bond M–X, to give M–Y and X–H. It reacts, with no second one to help it, and energies have no zero-point term. A top is a path's highest saddle, and its barrier counts from the lowest minimum found before it, inside the film. A lowest value is among the few bonds that DFT repeated, and a typical one is a mean over about three near the potential's median. Energies over the free gas include the strain of making room in a cell of fixed volume, which a surface would spare, and which can outweigh the bonds' own energies in a dense film or for a large molecule. At a metal, Y usually ends among several cations, of which M is only one and needn't be the nearest, so a film's different bonds can give much the same products. In a silicate X may have no second Si, so that the reaction there cuts no bridge between two Si. These reactions missed our thin check against measurements: the lowest energies of reaction were about 1.1 eV (530%) too low, the measured ones lay between our lowest and typical ones, and one of three orders was wrong. In small molecules all four functionals put such tops about 0.2 eV (15%) under CCSD(T)'s, so their agreement doesn't bound the error. A typical value is also unsure by about 0.2 eV (11 to 27%), from the choice of bonds. In films with a metal, a harder search moved values by up to 0.4 eV (about half their size), and a large molecule's typical ones by far more."], "members": [{"member": "Ge–S", "note": "It's over 3 bonds. A doubt at one of them: The path's stretches weren't all joined by saddles' own descents, so it may have a further hump.", "r²SCAN+rVV10": 0.81, "r²SCAN": 1.19, "rev-vdW-DF2": 0.81, "PBE0-D3(BJ)": 0.95}, {"member": "S–S", "note": "It's over 3 bonds.", "r²SCAN+rVV10": 2.5, "r²SCAN": 2.87, "rev-vdW-DF2": 2.26, "PBE0-D3(BJ)": 2.8}], "agreement": {"margin": 0.1, "all methods": {"on_each_member's_sign": {"agree": 2, "disagree": 0}, "on_each_pair's_order": {"agree": 1, "disagree": 0}}, "r²SCAN against r²SCAN+rVV10": {"on_each_member's_sign": {"agree": 2, "disagree": 0}, "on_each_pair's_order": {"agree": 1, "disagree": 0}, "mean_difference": 0.375, "mean_absolute_difference_as_percent_of_the_mean_size": 22.7, "mean_absolute_difference_in_changes_between_members_as_percent_of_their_mean_size": 0.6}, "rev-vdW-DF2 against r²SCAN+rVV10": {"on_each_member's_sign": {"agree": 2, "disagree": 0}, "on_each_pair's_order": {"agree": 1, "disagree": 0}, "mean_difference": -0.12, "mean_absolute_difference_as_percent_of_the_mean_size": 7.3, "mean_absolute_difference_in_changes_between_members_as_percent_of_their_mean_size": 14.2}, "PBE0-D3(BJ) against r²SCAN+rVV10": {"on_each_member's_sign": {"agree": 2, "disagree": 0}, "on_each_pair's_order": {"agree": 1, "disagree": 0}, "mean_difference": 0.22, "mean_absolute_difference_as_percent_of_the_mean_size": 13.3, "mean_absolute_difference_in_changes_between_members_as_percent_of_their_mean_size": 9.5}}}, {"quantity": "a typical barrier, in eV", "methods_and_checks": ["Plane-wave PAW DFT in VASP 6.6.1, at Γ, in periodic amorphous cells with no surface, which a learned potential quenched or annealed and DFT relaxed. The learned potential PET-MAD searched the bonds, and r²SCAN+rVV10 repeated a few. The other methods are single points at its structures. A molecule H–Y splits across a bond M–X, to give M–Y and X–H. It reacts, with no second one to help it, and energies have no zero-point term. A top is a path's highest saddle, and its barrier counts from the lowest minimum found before it, inside the film. A lowest value is among the few bonds that DFT repeated, and a typical one is a mean over about three near the potential's median. Energies over the free gas include the strain of making room in a cell of fixed volume, which a surface would spare, and which can outweigh the bonds' own energies in a dense film or for a large molecule. At a metal, Y usually ends among several cations, of which M is only one and needn't be the nearest, so a film's different bonds can give much the same products. In a silicate X may have no second Si, so that the reaction there cuts no bridge between two Si. These reactions missed our thin check against measurements: the lowest energies of reaction were about 1.1 eV (530%) too low, the measured ones lay between our lowest and typical ones, and one of three orders was wrong. In small molecules all four functionals put such tops about 0.2 eV (15%) under CCSD(T)'s, so their agreement doesn't bound the error. A typical value is also unsure by about 0.2 eV (11 to 27%), from the choice of bonds. In films with a metal, a harder search moved values by up to 0.4 eV (about half their size), and a large molecule's typical ones by far more."], "members": [{"member": "Ge–S", "note": "It's over 3 bonds. A doubt at one of them: The path's stretches weren't all joined by saddles' own descents, so it may have a further hump.", "r²SCAN+rVV10": 0.77, "r²SCAN": 0.78, "rev-vdW-DF2": 0.73, "PBE0-D3(BJ)": 0.85}, {"member": "S–S", "note": "It's over 3 bonds.", "r²SCAN+rVV10": 2.91, "r²SCAN": 2.91, "rev-vdW-DF2": 2.6, "PBE0-D3(BJ)": 3.17}], "agreement": {"margin": 0.1, "all methods": {"on_each_member's_sign": {"agree": 2, "disagree": 0}, "on_each_pair's_order": {"agree": 1, "disagree": 0}}, "r²SCAN against r²SCAN+rVV10": {"on_each_member's_sign": {"agree": 2, "disagree": 0}, "on_each_pair's_order": {"agree": 1, "disagree": 0}, "mean_difference": 0.005, "mean_absolute_difference_as_percent_of_the_mean_size": 0.3, "mean_absolute_difference_in_changes_between_members_as_percent_of_their_mean_size": 0.5}, "rev-vdW-DF2 against r²SCAN+rVV10": {"on_each_member's_sign": {"agree": 2, "disagree": 0}, "on_each_pair's_order": {"agree": 1, "disagree": 0}, "mean_difference": -0.175, "mean_absolute_difference_as_percent_of_the_mean_size": 9.5, "mean_absolute_difference_in_changes_between_members_as_percent_of_their_mean_size": 12.6}, "PBE0-D3(BJ) against r²SCAN+rVV10": {"on_each_member's_sign": {"agree": 2, "disagree": 0}, "on_each_pair's_order": {"agree": 1, "disagree": 0}, "mean_difference": 0.17, "mean_absolute_difference_as_percent_of_the_mean_size": 9.2, "mean_absolute_difference_in_changes_between_members_as_percent_of_their_mean_size": 8.4}}}, {"quantity": "a typical energy of reaction, in eV", "methods_and_checks": ["Plane-wave PAW DFT in VASP 6.6.1, at Γ, in periodic amorphous cells with no surface, which a learned potential quenched or annealed and DFT relaxed. The learned potential PET-MAD searched the bonds, and r²SCAN+rVV10 repeated a few. The other methods are single points at its structures. A molecule H–Y splits across a bond M–X, to give M–Y and X–H. It reacts, with no second one to help it, and energies have no zero-point term. A top is a path's highest saddle, and its barrier counts from the lowest minimum found before it, inside the film. A lowest value is among the few bonds that DFT repeated, and a typical one is a mean over about three near the potential's median. Energies over the free gas include the strain of making room in a cell of fixed volume, which a surface would spare, and which can outweigh the bonds' own energies in a dense film or for a large molecule. At a metal, Y usually ends among several cations, of which M is only one and needn't be the nearest, so a film's different bonds can give much the same products. In a silicate X may have no second Si, so that the reaction there cuts no bridge between two Si. These reactions missed our thin check against measurements: the lowest energies of reaction were about 1.1 eV (530%) too low, the measured ones lay between our lowest and typical ones, and one of three orders was wrong. In small molecules all four functionals put such tops about 0.2 eV (15%) under CCSD(T)'s, so their agreement doesn't bound the error. A typical value is also unsure by about 0.2 eV (11 to 27%), from the choice of bonds. In films with a metal, a harder search moved values by up to 0.4 eV (about half their size), and a large molecule's typical ones by far more."], "members": [{"member": "Ge–S", "note": "It's over 3 bonds.", "r²SCAN+rVV10": 0.36, "r²SCAN": 0.73, "rev-vdW-DF2": 0.42, "PBE0-D3(BJ)": 0.44}, {"member": "S–S", "note": "It's over 3 bonds.", "r²SCAN+rVV10": 0.71, "r²SCAN": 1.07, "rev-vdW-DF2": 0.7, "PBE0-D3(BJ)": 0.77}], "agreement": {"margin": 0.1, "all methods": {"on_each_member's_sign": {"agree": 2, "disagree": 0}, "on_each_pair's_order": {"agree": 1, "disagree": 0}}, "r²SCAN against r²SCAN+rVV10": {"on_each_member's_sign": {"agree": 2, "disagree": 0}, "on_each_pair's_order": {"agree": 1, "disagree": 0}, "mean_difference": 0.365, "mean_absolute_difference_as_percent_of_the_mean_size": 68.2, "mean_absolute_difference_in_changes_between_members_as_percent_of_their_mean_size": 2.9}, "rev-vdW-DF2 against r²SCAN+rVV10": {"on_each_member's_sign": {"agree": 2, "disagree": 0}, "on_each_pair's_order": {"agree": 1, "disagree": 0}, "mean_difference": 0.025, "mean_absolute_difference_as_percent_of_the_mean_size": 6.5, "mean_absolute_difference_in_changes_between_members_as_percent_of_their_mean_size": 20.0}, "PBE0-D3(BJ) against r²SCAN+rVV10": {"on_each_member's_sign": {"agree": 2, "disagree": 0}, "on_each_pair's_order": {"agree": 1, "disagree": 0}, "mean_difference": 0.07, "mean_absolute_difference_as_percent_of_the_mean_size": 13.1, "mean_absolute_difference_in_changes_between_members_as_percent_of_their_mean_size": 5.7}}}]}